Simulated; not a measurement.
{"series": "SiF4* → SiF3* + F* on Ir(211)", "what_changes": "the layer that covers the face", "about": "These values are gathered from the members' own records, and the series may have further members that aren't given here. A pair of members is compared in the methods that have both. The methods disagree on it if two put it in opposite orders, each by more than any stated margin, and it's otherwise too close to tell if one is within that margin. Signs are counted likewise. A percentage is null where the mean size is within the margin. Agreement between methods doesn't show that they're right.", "quantities": [{"quantity": "the top above the free molecule, in eV", "methods_and_checks": ["Plane-wave PAW DFT. rev-vdW-DF2 made the structures and vibrations, from starts that learned potentials proposed, and r²SCAN+rVV10, optB88-vdW and RPBE are single points on those structures. optB88-vdW is close kin to rev-vdW-DF2, so their agreement shows little. RPBE has no dispersion, so it binds large fragments too weakly, to the slab and to each other. A star marks what is adsorbed. Energies are electronic, with no zero-point energy unless they say so. PET-MAD ran with D3 dispersion. A covered cell keeps its whole layer, and no barrier to getting through that is counted. Against 15 barriers of small molecules on Ru, Rh, Ir and NiAl, derived from measurements (three are those of functionals that match molecular beams, one of them RPBE), the mean absolute error was 0.41 eV (46% of the mean size) in rev-vdW-DF2, 0.50 (55%) in r²SCAN+rVV10, 0.35 (39%) in optB88-vdW and 0.16 (18%) in RPBE. On average rev-vdW-DF2 put the 7 from the gas 0.56 eV (77%) too low, the 5 splittings on the surface 0.29 eV (31%) too low and the 3 recombinations 0.28 eV (22%) too high. In rev-vdW-DF2, 29 differences between them of over 0.2 eV (0.87 on average) were 58% off, and 86% had the right sign. So rev-vdW-DF2 missed our pass mark (0.2 eV and 25%, with differences under 50% off and 85% right in sign). RPBE met it. Trends between faces are barely tested. No measured case had a halogen, a precursor or a large ligand, or was on Mo or a silicide. That check is of clean faces. Among spectators only two values were checked, water's binding among O on Ru and CO's barrier to burning among O on Rh (with 0.44 of a layer, against the measured 0.5), and the mean absolute error was 0.18 eV (20% of the mean size) in rev-vdW-DF2, 0.33 (37%) in r²SCAN+rVV10, 0.18 (21%) in optB88-vdW and 0.27 (30%) in RPBE. These are too few for a pass."], "members": [{"member": "none", "rev-vdW-DF2": 0.48, "r²SCAN+rVV10": 0.28, "optB88-vdW": 0.42, "RPBE": 1.1}, {"member": "Si*, 18 in the cell, or 16.4 a nm²", "note": "Its own record lists doubts. ", "rev-vdW-DF2": 0.49, "r²SCAN+rVV10": 0.49, "optB88-vdW": 0.41, "RPBE": 1.14}], "agreement": {"margin": 0.05, "all methods but RPBE": {"on_each_member's_sign": {"agree": 2, "disagree": 0}, "on_each_pair's_order": {"agree": 0, "disagree": 0, "too_close_to_tell": 1}}, "all methods": {"on_each_member's_sign": {"agree": 2, "disagree": 0}, "on_each_pair's_order": {"agree": 0, "disagree": 0, "too_close_to_tell": 1}}, "r²SCAN+rVV10 against rev-vdW-DF2": {"on_each_member's_sign": {"agree": 2, "disagree": 0}, "on_each_pair's_order": {"agree": 0, "disagree": 0, "too_close_to_tell": 1}, "mean_difference": -0.1, "mean_absolute_difference_as_percent_of_the_mean_size": 20.6, "mean_absolute_difference_in_changes_between_members_as_percent_of_their_mean_size": null}, "optB88-vdW against rev-vdW-DF2": {"on_each_member's_sign": {"agree": 2, "disagree": 0}, "on_each_pair's_order": {"agree": 0, "disagree": 0, "too_close_to_tell": 1}, "mean_difference": -0.07, "mean_absolute_difference_as_percent_of_the_mean_size": 14.4, "mean_absolute_difference_in_changes_between_members_as_percent_of_their_mean_size": null}, "RPBE against rev-vdW-DF2": {"on_each_member's_sign": {"agree": 2, "disagree": 0}, "on_each_pair's_order": {"agree": 0, "disagree": 0, "too_close_to_tell": 1}, "mean_difference": 0.635, "mean_absolute_difference_as_percent_of_the_mean_size": 130.9, "mean_absolute_difference_in_changes_between_members_as_percent_of_their_mean_size": null}}}]}